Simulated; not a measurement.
{"film": "amorphous Ga–Zn oxide (Ga:Zn = 2:1)", "defect": "one added H", "method": "Plane-wave PAW DFT in VASP 6.6.1, with the potentials In_d, Ga_d_GW, Zn, O and H, at 450 eV, in a periodic amorphous cell of about 72 metal atoms, made self-consistent at the one k-point (¼, ¼, ¼). Each run begins with a rough one in PBEsol, which in a charged cell gives a BRMIX warning, as it starts from neutral atoms. Every run is a single point at a structure that r²SCAN relaxed in our DFT code, in a cell that a learned potential had quenched. A defect's structure is a minimum from a search about one site. It needn't be the lowest there, nor its charge the stable one. The cell has one defect for about 100 O, and a uniform background cancels any charge. Its O are matched to the perfect film's by the least movement, which also names any vacant site, and a distance from the defect is from the nearest of that site and its H. r²SCAN and LAK are meta-GGAs, and HSE06 is a screened hybrid. A quadrupole coupling, as NMR sees it, is C_Q = eQV_zz/h, where V_zz is the largest principal value in size of the electric field gradient at the nucleus, with the atoms at rest and no spin. η is that tensor's asymmetry, from 0 to 1, and near 1 the sign of C_Q means little. Q is 2.85783 for ²H, −25.58 for ¹⁷O, 772 for ¹¹⁵In, 107 for ⁷¹Ga and 122 for ⁶⁷Zn, in mb (Pyykkö, Mol. Phys. 116, 1328, 2018), the last good to 8%. The cores are frozen, so their polarisation is left out. The atoms described are any H, any hydroxyl's O, the nearest metal to any H on metal and, where electrons are trapped, the nearby metal or pair of metals whose spheres gain most s electrons in r²SCAN. Beside an H, those must also match the metals that hold the electrons in our DFT code. If that leaves no O or no metal, the most changed one is added, which is that within 4 Å whose 1s level the defect moves most, up or down. In, Ga and Zn count as bonded to O within 2.65, 2.35 and 2.5 Å, and to H within 2.45, 2.2 and 2.25, and H to O within 1.3.", "film's_making": "The film is modelled by 8 cubic, periodic and stoichiometric cells of 168 atoms, with no surface and no hydrogen of their own. A learned potential cooled each from a melt, at 10 K/ps from 1,900 to 700 K, at no pressure. r²SCAN relaxed the cells to zero pressure, though a cube keeps a shear stress of about 1 GPa, and aged them: it put a vacancy (neutral, and +2) or a proton at each O, or a hydride beside each metal atom, relaxed, undid that and relaxed again, and kept any form that was over 0.04 eV lower with no O–O or metal–metal bond. A wider search can still find lower ones. A sputtered or ALD film isn't made so, and its structure may differ.", "known_errors": "Against PySCF's r²SCAN with all electrons in 11 small molecules, the gradients at In, Ga and Zn were on average 10 to 12% too small with the usual potentials, and 2 to 4% with semicore ones, which free the next s and p shells. With either they were about 4% too small at O, and 3% too large at H. In four cells of amorphous InGaZnO₄, semicore potentials raised In's by 10%, Ga's by 9% and Zn's by 4%. No value here is corrected for that. In five defects' cells with the usual potentials, a cutoff of 600 eV or four k-points moved an element's in r²SCAN by under 1% on average. No larger cell was tried, and no second code has repeated a film.", "lab_check": "Against seven measured couplings of Zn, Ga and O in crystalline oxides and hydroxides, r²SCAN's median miss was 20%, which misses our bar of 15%, LAK's 20% and HSE06's 18%. r²SCAN's were 20 to 26% too small at three Ga, 43% at the one Zn, and up to 17% too large at three O. With semicore potentials, which we tried afterwards, its median miss was 18%. We found none at In or H, or in a film.", "series": "Quadrupole couplings: added H atoms in amorphous Ga–Zn oxide (Ga:Zn = 2:1)", "cell": {"name": "cell 4, site 160", "atoms_with_no_defect": "Ga48 Zn24 O96", "side_Å": 12.8, "film's_density_g/cm³": 5.08}, "charge": "+1", "hydrogen_is": "a hydroxyl", "atoms_within_4_Å_of_the_defect_or_described_below,_by_their_numbers_in_this_cell,_xyz_in_Å": "H 168: 0.00 0.00 0.00; O 149: -0.07 1.03 0.21; O 90: 0.16 -1.36 -0.44; Ga 29: 0.58 1.63 -1.41; Ga 5: 0.95 1.38 1.73; Ga 33: -0.91 -2.39 0.61; O 162: 2.10 0.60 -1.76; O 72: -0.77 1.21 -2.54; O 160: 0.43 0.20 3.00; Ga 19: 0.97 -2.30 -1.77; O 158: 2.63 1.05 1.17; O 133: -3.10 0.23 -0.37; O 79: -1.94 -1.74 1.95; Zn 52: -1.56 -0.16 2.95; O 122: -2.02 1.62 2.16; Ga 25: -2.56 1.04 -2.03; Ga 26: 3.45 0.84 -0.46; Ga 45: -3.21 1.74 0.72; O 83: -2.41 -2.89 -0.50; O 95: 1.18 3.34 -1.37; O 150: -2.70 -0.89 -2.62; Ga 7: -3.46 -1.47 -0.99; O 163: 0.19 -3.69 1.34; O 145: -2.80 2.63 -0.93", "nuclei": [{"nucleus": "²H of atom 168", "is": "a hydroxyl's H", "neighbours_(and_how_many_O_each_metal_has)": "nearest O at 1.053 and 1.44 Å; its O has Ga at 1.85 Å (4 O), Ga at 1.87 Å (4 O)", "C_Q_MHz": {"r²SCAN": 0.106, "LAK": 0.102, "HSE06": 0.105}, "η": {"r²SCAN": 0.19, "LAK": 0.21, "HSE06": 0.19}}, {"nucleus": "¹⁷O of atom 149", "is": "a hydroxyl's O", "neighbours_(and_how_many_O_each_metal_has)": "Ga at 1.85 Å (4 O), Ga at 1.87 Å (4 O); H at 1.053 Å", "from_the_defect_Å": 1.05, "in_the_perfect_film": "Ga at 1.78 Å (4 O), Ga at 1.79 Å (4 O)", "moved_from_there_Å": 1.19, "in_the_perfect_film_in_r²SCAN": {"C_Q_MHz": 4.45, "η": 0.8}, "C_Q_MHz": {"r²SCAN": 5.05, "LAK": 4.95, "HSE06": 5.13}, "η": {"r²SCAN": 0.4, "LAK": 0.51, "HSE06": 0.36}}, {"nucleus": "⁷¹Ga of atom 26", "is": "the most changed metal within 4 Å", "neighbours": "O at 1.83, 1.83, 1.83 and 1.89 Å; nearest metal Zn at 2.73 Å", "from_the_defect_Å": 3.57, "in_the_perfect_film": "O at 1.81, 1.84, 1.88 and 1.88 Å; nearest metal Zn at 2.95 Å", "moved_from_there_Å": 0.27, "in_the_perfect_film_in_r²SCAN": {"C_Q_MHz": -17.5, "η": 0.32}, "C_Q_MHz": {"r²SCAN": 21.4, "LAK": 21.1, "HSE06": 22.1}, "η": {"r²SCAN": 0.56, "LAK": 0.57, "HSE06": 0.58}}], "other_atoms_within_4_Å": {"columns": "the atom (and its neighbours), its distance from the defect in Å, C_Q in MHz in the perfect film in r²SCAN, the same here in r²SCAN, LAK and HSE06, and η here in r²SCAN", "rows": ["O 90 (Ga2) 1.44 4.92 5.34 4.92 5.54 0.76", "Ga 29 (4 O) 2.23 18.2 -11.1 -11.1 -11.6 0.71", "Ga 5 (4 O) 2.41 -23.5 -14.8 -14.7 -15.3 0.26", "Ga 33 (4 O) 2.63 -31.1 22.5 22.3 23.1 0.96", "O 162 (Ga2Zn) 2.80 5.31 4.25 4.04 4.33 0.43", "O 72 (Ga2Zn) 2.91 5.68 5.81 5.42 6.00 0.40", "O 160 (Ga2Zn) 3.03 5.01 4.90 4.48 5.15 0.51", "Ga 19 (4 O) 3.06 -20.0 -15.5 -15.3 -16.1 0.78", "O 158 (Ga2Zn, was Ga3) 3.07 5.99 -4.74 -4.40 -4.95 0.85", "O 133 (Ga3) 3.13 5.09 5.15 4.81 5.35 0.62", "O 79 (GaZn2) 3.26 5.44 5.42 5.11 5.58 0.39", "Zn 52 (4 O) 3.34 17.1 16.3 16.7 16.7 0.28", "O 122 (Ga2Zn) 3.38 6.25 6.38 6.03 6.53 0.25", "Ga 25 (5 O) 3.43 -8.1 -8.6 -8.5 -8.9 0.37", "Ga 45 (4 O) 3.72 25.0 24.4 24.4 25.3 0.62", "O 83 (Ga3) 3.80 5.58 5.90 5.58 6.06 0.23", "O 95 (GaZn2, was GaZn3) 3.80 -1.49 4.83 4.43 5.03 0.33", "O 150 (Ga3) 3.87 5.10 5.01 4.77 5.15 0.89", "Ga 7 (4 O) 3.89 19.2 20.5 20.5 21.4 0.30", "O 163 (Ga2Zn) 3.93 4.91 5.31 5.00 5.45 0.71", "O 145 (Ga3) 3.95 5.77 5.37 4.98 5.59 0.48"]}, "run_times": ["r²SCAN ground state, with core levels and field gradients, in VASP, 2 runs (168 to 169 atoms): 537 to 762 s each on 16 vCPUs (AMD EPYC, Intel Xeon).", "LAK ground state, with core levels and field gradients, in VASP (169 atoms): 646 s on 16 vCPUs (AMD EPYC).", "HSE06 ground state, with core levels and field gradients, in VASP (169 atoms): 2,403 s on 16 vCPUs (Intel Xeon)."]}